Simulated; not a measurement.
{"formula": "Mg2Ga7Al2", "space_group": "P-1", "property": "electric field gradients and quadrupole couplings", "method": {"name": "r²SCAN", "program": "dft", "known_error": "In our tests on 74 crystals, 83 quadrupole couplings of various elements lay typically 10% from the measured ones, and within 25% four times in five, though small ones can be far off."}, "notes": ["The gradients are for atoms at rest. Vzz is the tensor's principal value of largest size. A coupling is the size of eQVzz/h, for the isotope's tabulated quadrupole moment Q (Stone, IAEA, INDC(NDS)-0833, 2021). A site's number counts its element's sites in the structure's order."], "caution": "Some of these results are doubtful; see the notes after them.", "values": {"sites": {"Mg": {"Vzz_1e21_V_per_m2": 1.05, "asymmetry": 0.89, "isotope": "25Mg", "quadrupole_coupling_size_MHz": 5.05, "highest_NQR_line_MHz": 1.36}, "Ga1": {"Vzz_1e21_V_per_m2": 4.5, "asymmetry": 0.89, "isotope": "69Ga", "quadrupole_coupling_size_MHz": 18.6, "highest_NQR_line_MHz": 10.5}, "Ga2": {"Vzz_1e21_V_per_m2": -2.35, "asymmetry": 0.68, "isotope": "69Ga", "quadrupole_coupling_size_MHz": 9.71, "highest_NQR_line_MHz": 5.22}, "Ga3": {"Vzz_1e21_V_per_m2": 4.58, "asymmetry": 0.95, "isotope": "69Ga", "quadrupole_coupling_size_MHz": 19.0, "highest_NQR_line_MHz": 10.8}, "Ga4": {"Vzz_1e21_V_per_m2": 3.04, "asymmetry": 0.72, "isotope": "69Ga", "quadrupole_coupling_size_MHz": 12.6, "highest_NQR_line_MHz": 6.8}, "Al": {"Vzz_1e21_V_per_m2": 0.89, "asymmetry": 0.72, "Vzz_axis": "towards a neighbouring Ga", "isotope": "27Al", "quadrupole_coupling_size_MHz": 3.15, "highest_NQR_line_MHz": 0.875}}}, "structure": {"cell": {"a": 5.105, "b": 6.978, "c": 6.59, "alpha": 95.5, "beta": 67.08, "gamma": 80.1}, "sites": [["Mg", "2i", 0.3407, 0.1682, 0.1966], ["Ga", "1a", 0, 0, 0], ["Ga", "2i", 0.2207, 0.9402, 0.5602], ["Ga", "2i", 0.2285, 0.5992, 0.9784], ["Ga", "2i", 0.2624, 0.5697, 0.3761], ["Al", "2i", 0.253, 0.3161, 0.657]], "relaxed_in": "r²SCAN", "starting_structure": "a calculated one from the Alexandria database"}, "ground_state": {"method": "r²SCAN", "program": "dft", "energy_above_hull_meV_per_atom": 121, "magnetic_order": "none"}, "notes_on_the_results": {"notes": ["By Löwdin's projections, Al's p orbital along the axis of Vzz holds 0.65 electrons, and the two across it 0.70 each on average. These counts move charge from anions to cations, so they compare only between sites with like neighbours, and to about 0.03 electron. In our tests an imbalance of under 0.2 electron followed the gradient poorly.", "At Mg, Ga1, Ga2, Ga3 and Ga4, a coarser mesh of k-points may change the gradient by up to a quarter, or by 0.04 × 10²¹ V/m² where it is small.", "Where the asymmetry is near 1, Vzz's sign and axis say little.", "The remaining notes are on the crystal's structure and ground state.", "The crystal's relaxation moved far from the starting structure.", "Started from a learned potential's guess instead, DFT relaxes the crystal into another form, with space group P-1 and 18.54 Å³ per atom, which is 15 meV per atom lower, and which the energy above the hull doesn't count."]}, "run_times": {"this_property": ["r²SCAN single point with electric field gradients, 2 runs (11 atoms): 20 s (480 k-points) and 32 s (936 k-points) on 16 vCPUs (AMD EPYC).", "r²SCAN single point (11 atoms, 480 k-points): 24 s on 16 vCPUs (AMD EPYC).", "Together these used 20 vCPU-minutes."]}}